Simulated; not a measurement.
{"formula": "SrMn2AsN2", "space_group": "P-1", "property": "Bader charges", "method": {"name": "r²SCAN, with Bader's analysis of the density", "program": "our DFT code", "known_error": "In our tests on over 100 crystals, our DFT code's and VASP's mean charges of an element differed by 0.01 e in the median, and by about 0.3 e at most, in perchlorates, where our DFT code's match a calculation with all the electrons."}, "notes": ["A Bader charge is not an oxidation state: in a salt it's usually smaller, and in an alloy it also counts how the atoms share the space.", "Our own script averages the atoms' charges, and gives any maximum of the density on a bond between two like atoms of a non-metal or metalloid to those atoms.", "The remaining notes are on the crystal's structure and ground state.", "r²SCAN can choose the wrong magnetic order, or give one to a crystal that really has none."], "caution": "The crystal's structure or ground state is in some doubt; see the notes after the results.", "structure": {"cell": {"a": 5.453, "b": 6.851, "c": 7.036, "alpha": 98.45, "beta": 98.59, "gamma": 111.13}, "sites": [["Sr", "2i", 0.2008, 0.215, 0.359], ["Mn", "2i", 0.1031, 0.6429, 0.1924], ["Mn", "2i", 0.3985, 0.3578, 0.8232], ["As", "2i", 0.3162, 0.6949, 0.8963], ["N", "2i", 0.0584, 0.1902, 0.7069], ["N", "2i", 0.3876, 0.6248, 0.3458]], "relaxed_in": "r²SCAN", "starting_structure": "a calculated one from the Alexandria database"}, "values": {"mean_charges_e": {"Sr": 1.57, "Mn": 1.11, "As": -1.04, "N": -1.38}, "mean_basin_volumes_Å3": {"Sr": 20.3, "Mn": 12.2, "As": 34.9, "N": 19.3}}, "ground_state": {"method": "r²SCAN", "program": "our DFT code", "energy_above_hull_meV_per_atom": 209, "magnetic_order": "antiferromagnetic"}, "notes_on_the_results": {"notes": ["The remaining notes are on the crystal's structure and ground state.", "The crystal's relaxation began in space group P2_1/m with 12 atoms in the primitive cell, and didn't keep that symmetry.", "Calculated moments can open a gap as narrow as this crystal's in one that is really a metal, as r²SCAN's do in TaSe₂, though a real gap may also be wider."]}, "run_times": {"this_property": ["Our DFT code, r²SCAN single point with Bader charges (12 atoms, 420 k-points, spin-polarised): 17 min on 4 vCPUs (Intel Xeon)."]}}